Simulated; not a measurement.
{"formula": "NiInO3", "space_group": "Pnma", "property": "phonon spectrum", "method": {"name": "harmonic phonons by finite displacements in r²SCAN+U", "program": "Our DFT code for the forces and phonopy 4.13 for the interpolation, with our own scripts for the force constants and sums", "known_error": "In our tests of r²SCAN, 11 of 136 crystals with a measured structure had an imaginary mode, and in 7 crystals whose lowest mode was at 20i to 73i cm⁻¹, VASP's lay within 9 cm⁻¹ of it."}, "notes": ["The force constants are from frozen waves at 8 distinct wavevectors, on a superlattice that is at least 10 Å across.", "The electrons are smeared by 0.15 eV, which weakens any anomaly that comes from the Fermi surface.", "The zone's boundary is listed only where a wave doubles the cell.", "r²SCAN can invent an imaginary mode in a magnetic metal: in our test it gave a stable ferromagnet (hcp Co) a large one, in two programs.", "The k-points can move a metal's low modes far: in our tests a denser mesh raised one by half in one metal, and made a large imaginary one real in another.", "The spectrum is that of this magnetic state, and weak moments that the real metal lacks could hide an instability.", "The dispersion's lines are in the reciprocal axes of the conventional cell, and run from Γ up to the wave that doubles the primitive cell. A point with * is interpolated, which is least sure for the lowest branches, and can make a real mode imaginary.", "A negative frequency is an imaginary one.", "Wavevectors q are in the reciprocal axes of the conventional cell.", "The remaining notes are on the crystal's structure and ground state.", "r²SCAN+U can choose the wrong magnetic order, or give one to a crystal that really has none."], "caution": "Some of these results are doubtful; see the notes after them.", "values": {"has_imaginary_modes": true, "most_imaginary_frequency_cm-1": -309, "most_imaginary_at": "Γ", "highest_frequency_cm-1": 613, "optical_frequencies_at_gamma_cm-1": [-309, 77, 95, 105, 115, 117, 121, 144, 159, 162, 174, 182, 184, 193, 207, 217, 220, 236, 247, 254, 256, 264, 275, 294, 301, 315, 320, 321, 332, 336, 340, 340, 343, 344, 352, 379, 407, 423, 425, 435, 466, 467, 493, 494, 512, 517, 529, 532, 542, 556, 563, 567, 571, 572, 586, 587, 613], "frequencies_at_zone_boundary_cm-1": {"q = (0, 0, 1/2)": [56, 56, 90, 90, 97, 97, 128, 128, 144, 144, 158, 158, 169, 169, 204, 204, 212, 212, 227, 227, 248, 248, 259, 259, 283, 283, 299, 299, 312, 312, 315, 315, 335, 335, 400, 400, 425, 425, 449, 449, 468, 468, 486, 486, 487, 487, 506, 506, 512, 512, 513, 513, 534, 534, 536, 536, 587, 587, 590, 590], "q = (1/2, 0, 1/2)": [56, 56, 82, 82, 112, 112, 119, 119, 138, 138, 153, 153, 181, 181, 187, 187, 196, 196, 218, 218, 235, 235, 257, 257, 279, 279, 294, 294, 312, 312, 331, 331, 331, 331, 355, 355, 389, 389, 394, 394, 429, 429, 460, 460, 471, 471, 493, 493, 515, 515, 536, 536, 568, 568, 569, 569, 575, 575, 598, 598], "q = (0, 1/2, 0)": [57, 57, 72, 72, 97, 97, 119, 119, 154, 154, 160, 160, 178, 178, 185, 185, 213, 213, 219, 219, 248, 248, 261, 261, 265, 265, 301, 301, 334, 334, 338, 338, 355, 355, 357, 357, 387, 387, 411, 411, 424, 424, 439, 439, 443, 443, 498, 498, 534, 534, 546, 546, 551, 551, 570, 570, 578, 578, 602, 602], "q = (1/2, 0, 0)": [80, 80, 92, 92, 98, 98, 108, 108, 133, 133, 156, 156, 158, 158, 196, 196, 233, 233, 234, 234, 248, 248, 262, 262, 275, 275, 292, 292, 307, 307, 340, 340, 357, 357, 386, 386, 423, 423, 453, 453, 473, 473, 482, 482, 484, 484, 508, 508, 508, 508, 520, 520, 538, 538, 548, 548, 568, 568, 574, 574], "q = (1/2, 1/2, 0)": [82, 82, 82, 82, 119, 119, 119, 119, 146, 146, 146, 146, 202, 202, 202, 202, 243, 243, 243, 243, 256, 256, 256, 256, 288, 288, 288, 288, 355, 355, 355, 355, 401, 401, 401, 401, 423, 423, 423, 423, 465, 465, 465, 465, 490, 490, 490, 490, 514, 514, 514, 514, 549, 549, 549, 549, 569, 569, 569, 569], "q = (1/2, 1/2, 1/2)": [98, 98, 98, 98, 117, 117, 117, 117, 157, 157, 157, 157, 199, 199, 199, 199, 221, 221, 221, 221, 256, 256, 256, 256, 297, 297, 297, 297, 308, 308, 308, 308, 373, 373, 373, 373, 407, 407, 407, 407, 423, 423, 423, 423, 475, 475, 475, 475, 526, 526, 526, 526, 566, 566, 566, 566, 590, 590, 590, 590], "q = (0, 1/2, 1/2)": [99, 99, 101, 101, 116, 116, 122, 122, 127, 127, 148, 148, 184, 184, 222, 222, 230, 230, 238, 238, 247, 247, 261, 261, 275, 275, 316, 316, 334, 334, 335, 335, 404, 404, 408, 408, 413, 413, 424, 424, 460, 460, 472, 472, 483, 483, 506, 506, 514, 514, 518, 518, 528, 528, 537, 537, 586, 586, 592, 592]}, "dispersion_cm-1": {"(ζ, 0, 0)": {"ζ = 0": [-309, 0, 0, 0, 77, 95, 105, 115, 117, 121, 144, 159, 162, 174, 182, 184, 193, 207, 217, 220, 236, 247, 254, 256, 264, 275, 294, 301, 315, 320, 321, 332, 336, 340, 341, 343, 344, 352, 379, 407, 423, 425, 435, 466, 467, 493, 494, 512, 517, 529, 532, 542, 556, 563, 567, 571, 572, 586, 587, 613], "ζ = 1/4*": [-155, 42, 50, 81, 93, 100, 109, 121, 128, 131, 136, 137, 153, 163, 172, 176, 209, 220, 228, 231, 247, 254, 255, 268, 276, 290, 291, 306, 307, 315, 326, 331, 342, 349, 359, 365, 366, 398, 410, 427, 431, 436, 439, 467, 473, 491, 507, 507, 513, 526, 527, 545, 550, 555, 566, 566, 573, 574, 580, 597], "ζ = 1/2": [80, 80, 92, 92, 98, 98, 108, 108, 133, 133, 156, 156, 158, 158, 196, 196, 233, 233, 234, 234, 248, 248, 262, 262, 275, 275, 292, 292, 307, 307, 340, 340, 357, 357, 386, 386, 423, 423, 453, 453, 473, 473, 482, 482, 484, 484, 508, 508, 508, 508, 520, 520, 538, 538, 548, 548, 568, 568, 574, 574]}, "(0, ζ, 0)": {"ζ = 0": [-309, 0, 0, 0, 77, 95, 105, 115, 117, 121, 144, 159, 162, 174, 182, 184, 193, 207, 217, 220, 236, 247, 254, 256, 264, 275, 294, 301, 315, 320, 321, 332, 336, 340, 341, 343, 344, 352, 379, 407, 423, 425, 435, 466, 467, 493, 494, 512, 517, 529, 532, 542, 556, 563, 567, 571, 572, 586, 587, 613], "ζ = 1/4*": [-205, 36, 38, 59, 75, 101, 110, 111, 120, 144, 151, 158, 165, 179, 185, 198, 199, 202, 213, 237, 240, 252, 255, 260, 273, 284, 298, 298, 310, 331, 332, 337, 341, 344, 351, 351, 357, 358, 379, 401, 425, 431, 434, 458, 466, 479, 491, 508, 529, 531, 537, 542, 554, 563, 569, 571, 571, 585, 592, 611], "ζ = 1/2": [57, 57, 72, 72, 97, 97, 119, 119, 154, 154, 160, 160, 178, 178, 185, 185, 213, 213, 219, 219, 248, 248, 261, 261, 265, 265, 301, 301, 334, 334, 338, 338, 355, 355, 357, 357, 387, 387, 411, 411, 424, 424, 439, 439, 443, 443, 498, 498, 534, 534, 546, 546, 551, 551, 570, 570, 578, 578, 602, 602]}, "(0, 0, ζ)": {"ζ = 0": [-309, 0, 0, 0, 77, 95, 105, 115, 117, 121, 144, 159, 162, 174, 182, 184, 193, 207, 217, 220, 236, 247, 254, 256, 264, 275, 294, 301, 315, 320, 321, 332, 336, 340, 341, 343, 344, 352, 379, 407, 423, 425, 435, 466, 467, 493, 494, 512, 517, 529, 532, 542, 556, 563, 567, 571, 572, 586, 587, 613], "ζ = 1/4*": [-149, 50, 55, 73, 91, 107, 109, 114, 127, 140, 140, 140, 161, 162, 183, 202, 202, 205, 215, 221, 235, 258, 264, 266, 279, 288, 290, 307, 314, 316, 318, 325, 333, 341, 366, 371, 380, 388, 413, 421, 429, 430, 440, 464, 468, 496, 501, 505, 517, 518, 521, 546, 549, 556, 562, 572, 580, 580, 589, 605], "ζ = 1/2": [56, 56, 90, 90, 97, 97, 128, 128, 144, 144, 158, 158, 169, 169, 204, 204, 212, 212, 227, 227, 248, 248, 259, 259, 283, 283, 299, 299, 312, 312, 315, 315, 335, 335, 400, 400, 425, 425, 449, 449, 468, 468, 486, 486, 487, 487, 506, 506, 512, 512, 513, 513, 534, 534, 536, 536, 587, 587, 590, 590]}}, "density_of_states": {"bin_width_cm-1": 40, "percent_of_modes": [0, 3, 8, 9, 5, 8, 9, 7, 8, 5, 7, 7, 7, 8, 9, 1], "percent_imaginary": 0.3}, "mean_frequency_cm-1": null, "zero_point_energy_meV_per_atom": null, "vibrational_entropy_J_per_K_mol_atoms": null, "isochoric_heat_capacity_J_per_K_mol_atoms": null}, "structure": {"cell": {"a": 5.315, "b": 7.514, "c": 5.09}, "sites": [["Ni", "4a", 0, 0, 0], ["In", "4c", 0.0649, 0.25, 0.4771], ["O", "4c", 0.4488, 0.25, 0.6222], ["O", "8d", 0.199, 0.5655, 0.6976]], "relaxed_in": "r²SCAN+U (U = 2.4 eV on Ni)", "starting_structure": "a calculated one from the Alexandria database"}, "ground_state": {"method": "r²SCAN+U", "program": "our DFT code", "energy_above_hull_meV_per_atom": 68, "magnetic_order": "ferromagnetic"}, "notes_on_the_results": {"notes": ["The imaginary modes weren't calculated again with more k-points, although too few can make one where the bands are steep.", "There are imaginary modes at 1 of the 8 wavevectors that were calculated. The lowest calculated mode is 309i cm⁻¹ at Γ. It has 100% of its kinetic energy on O. O moves furthest. So the crystal, as calculated, would distort at 0 K.", "The sums over the modes don't count as values, since they need every mode to be real. With every imaginary mode, which is 0.3% of all, taken as a real one of the same size, the sums over the zone give a mean frequency of 333 cm⁻¹, a zero-point energy of 62.0 meV per atom, and at 298 K an entropy of 19.8 and a heat capacity of 19.7 J/(K·mol of atoms).", "It's calculated as a metal, without LO–TO splitting, so if the real crystal has a gap, the top of each band of modes may be too low.", "The forces are those of its calculated ferromagnetic order at 0 K.", "The remaining notes are on the crystal's structure and ground state.", "The crystal comes out as a metal with its U, which suits insulators: a U favours moments, and an order of charges or orbitals that would open a gap can be missed."]}, "run_times": {"this_property": ["Our DFT code, r²SCAN+U single point, 81 runs (spin-polarised): from 18 s (20 atoms, 192 k-points) to 2.3 min (40 atoms, 96 k-points) on 16 vCPUs, summing to 1.9 h.", "phonopy, phonon spectrum and thermal properties from given force constants (20 atoms): 2 s on 4 vCPUs (AMD EPYC).", "phonopy, phonon density of states from given force constants (20 atoms): 2 s on 4 vCPUs (AMD EPYC).", "phonopy, phonon dispersion from given force constants (20 atoms): 2 s on 4 vCPUs (AMD EPYC).", "Together these used 30 vCPU-hours."]}}